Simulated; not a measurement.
{"material": "Au on GaAs(110)", "family": "semiconductors under one contact", "design": {"semiconductor": "GaAs", "face": "(110)", "contact": "Au"}, "name": "Au on GaAs(110)", "semiconductor": "GaAs", "semiconductor_face": "(110)", "contact": "Au", "contact_structure": "fcc", "contact_space_group": "Fm-3m", "spin": "none, so any magnetic order is left out", "terminating_element": null, "segregated_element": null, "method": "Periodic cells of alternating semiconductor and contact, each with two interfaces and its own orientation of the contact, which takes the strain. The learned potential PET-MAD chose each cell's endings and arrangement. Our DFT code then relaxed all but the semiconductor's middle in r²SCAN (PAW, 480 eV). A barrier joins r²SCAN's Fermi level to the bulk's HSE06 band edges through the electrostatic potential in that middle, with spin–orbit coupling in the valence edge. It and the interface energy are means of the cell's two interfaces. The interface energy is against the bulk semiconductor and the strained contact, whose strain energy is the learned potential's, at the chemical potentials given, and against the pure element for any added atoms. A relaxation has settled once its forces are under 0.12 eV/Å and the next step promises under 0.03 eV, or once they are under 0.35 eV/Å and two steps have gained under 0.03 eV.", "check_against_measurements": {"summary": "The calculated electron barriers were compared with 84 published values, for cleanly laid metals and a few silicides on 16 semiconductors, and their difference between two semiconductors under one contact was 0.42 eV off (root mean square), or 0.38 eV without two partly finished cases. Diamond, SiC, GaN and ZnO were then set aside, as their barriers had been 0.6 to 1.2 eV off in separate checks of changing the contact, and on the other eleven it was 0.30 eV off, against 0.58 eV for predicting none, with barriers that were 0.16 eV too low on average, and nearly 0.4 eV on ZnS, ZnTe and CdTe. The difference between two contacts on one III–V crystal was worse than predicting none, and so was that between two nitrides or other such compounds on Si or Ge. On Ge, counting a later comparison, six of the seven contacts that were calculated under 0.35 eV measure 0.49 to 0.60. The ordered alloys, InAs, GaSb, AlSb, AlP, BP, BAs, BeTe, CdSe, the polar faces of CdS, compound contacts on any of these but Si and Ge, hole barriers, interface energies and the effect of changing the face are unchecked.", "properties": {"electron barrier": {"bar": "missed, with an error in a change of 0.42 eV, against a bar of 0.40 and 1.50 for predicting no change, once two partly finished cases are counted", "least_change_taken_as_resolved": "0.45 eV"}}, "failed": {"a barrier's change between two contacts on one III–V crystal": "an error in a change of 0.22 eV, against a bar of 0.40 and 0.17 for predicting no change", "a barrier's change between two nitrides or other such compounds on Si or Ge": "an error in a change of 0.36 eV, against a bar of 0.40 and 0.26 for predicting no change"}}, "notes": ["arsenic's chemical potential is against its layers as r²SCAN relaxed them, which lie much further apart than in grey arsenic", "every interface is clean and at 0 K; the search lets the outer 3 to 4 Å of each crystal mix, which for a reactive metal can take up most or all of the contact, as that may be only 11 Å thick", "the search is short and can miss the lowest arrangement, and the barriers have no image lowering or band bending", "the k-mesh is shifted to leave out the zone's centre, so states at a band's very edge aren't sampled; a negative barrier means that the Fermi level lies in the band, and its size is rough", "VASP supplied the band edges' small steps from the k-mesh to the true extrema, and the spin–orbit shift"], "electron_barrier_eV": 0.82, "hole_barrier_eV": 0.41, "hse06_band_gap_eV": 1.23, "interface_energy_J_per_m2": 0.66, "values_are": "means over the cells", "cells_without_a_result": 0, "barrier_standard_error_eV": 0.07, "barrier_standard_error_is": "from the 0.14 eV by which such a contact's cells usually scatter", "chemical_potentials_against_the_elements_eV": {"Ga": -0.45, "As": -0.45, "Au": 0.0}, "cells": [{"contact_face": "(110)", "contact_strains_percent": [-2.8, -2.8], "area_angstrom2": 45.5, "formula": "As25Au34Ga28", "electron_barrier_eV": 0.87, "hole_barrier_eV": 0.35, "interface_energy_J_per_m2": 0.57, "k_mesh": [4, 4, 1], "largest_force_eV_per_angstrom": 0.048, "relaxation_settled": true, "thickest_mixed_layer_angstrom": 1.2, "contact_atoms": 34, "contact_atoms_over_3.6_angstrom_from_the_semiconductors": 20, "structure_from_the_learned_potential": {"lattice_angstrom": [[4.01, 5.671, 0.0], [-4.01, 5.671, 0.0], [-1.421, 1.495, 40.224]], "species": ["Au", "Au", "Au", "Au", "Au", "Au", "Au", "Au", "Au", "Au", "Au", "Au", "Ga", "Ga", "Ga", "Ga", "As", "As", "As", "As", "Ga", "Ga", "Ga", "Ga", "As", "As", "Ga", "As", "Ga", "As", "Ga", "As", "Ga", "As", "Ga", "As", "Ga", "As", "Ga", "As", "Ga", "As", "Ga", "As", "Ga", "As", "Ga", "As", "Ga", "As", "Ga", "As", "Ga", "As", "As", "As", "Ga", "Ga", "Ga", "Ga", "As", "As", "As", "Au", "Au", "Ga", "Ga", "Au", "Au", "Au", "Au", "Au", "Au", "Au", "Au", "Au", "Au", "Au", "Au", "Au", "Au", "Au", "Au", "Au", "Au", "Au", "Au"], "cartesian_positions_angstrom": [[2.008, 4.295, -18.029], [-2.003, 4.296, -18.028], [2.008, 7.17, -17.96], [-2.002, 7.17, -17.959], [0.003, 5.761, -16.498], [0.001, 11.432, -16.501], [0.004, 2.856, -16.318], [0.004, 8.527, -16.321], [-2.002, 4.348, -15.018], [2.009, 4.348, -15.016], [2.013, 7.265, -14.411], [-1.996, 7.264, -14.411], [0.007, 5.739, -13.859], [0.007, 11.41, -13.86], [2.008, 8.47, -12.178], [-2.001, 8.47, -12.177], [0.004, 4.232, -11.94], [0.004, 9.904, -11.941], [2.008, 7.095, -10.082], [-2.002, 7.095, -10.082], [0.003, 5.683, -9.975], [0.003, 11.354, -9.975], [2.006, 8.495, -8.045], [-2.003, 8.495, -8.045], [0.002, 9.913, -7.999], [0.002, 4.243, -7.999], [0.0, 0.0, -6.015], [-2.005, 7.088, -6.015], [0.0, 5.671, -6.015], [2.005, 7.088, -6.015], [2.005, 2.835, -4.01], [0.0, 9.924, -4.01], [-2.005, 2.835, -4.01], [0.0, 4.253, -4.01], [-4.01, 5.671, -2.005], [-2.005, 7.088, -2.005], [0.0, 5.671, -2.005], [2.005, 7.088, -2.005], [2.005, 2.835, 0.0], [0.0, 9.924, 0.0], [-2.005, 2.835, 0.0], [0.0, 4.253, 0.0], [0.0, 0.0, 2.005], [-2.005, 7.088, 2.005], [0.0, 5.671, 2.005], [2.005, 7.088, 2.005], [-2.005, 8.506, 4.01], [0.0, 9.924, 4.01], [-2.005, 2.835, 4.01], [0.0, 4.253, 4.01], [0.0, 0.0, 6.015], [-2.005, 7.088, 6.015], [0.0, 5.671, 6.015], [2.005, 7.088, 6.015], [-0.012, 4.233, 7.99], [0.012, 9.934, 8.038], [1.996, 8.502, 8.016], [-1.998, 8.513, 8.039], [-0.035, 5.677, 9.948], [0.009, 11.34, 10.06], [1.989, 7.049, 9.992], [-1.995, 7.147, 10.097], [0.029, 4.338, 12.022], [2.104, 8.245, 12.128], [0.077, 10.262, 12.284], [-1.892, 8.638, 12.128], [0.646, 6.411, 13.264], [-1.658, 4.406, 14.21], [-1.534, 7.283, 14.251], [2.577, 4.403, 14.572], [2.667, 7.204, 14.629], [0.431, 5.799, 15.944], [0.572, 2.986, 15.984], [-3.334, 5.814, 15.984], [0.593, 8.665, 16.017], [-1.411, 7.242, 17.563], [2.574, 4.401, 17.551], [2.6, 7.215, 17.57], [-1.414, 4.385, 17.571], [0.593, 2.972, 19.13], [0.591, 5.807, 19.107], [0.588, 8.642, 19.12], [-3.421, 5.808, 19.117], [-1.418, 4.383, 20.678], [-1.414, 7.229, 20.689], [2.594, 4.383, 20.673], [2.591, 7.23, 20.684]]}, "structure_relaxed_in_r2scan": {"lattice_angstrom": [[4.01, 5.671, 0.0], [-4.01, 5.671, 0.0], [-1.432, 1.58, 40.085]], "species": ["Au", "Au", "Au", "Au", "Au", "Au", "Au", "Au", "Au", "Au", "Au", "Au", "Ga", "Ga", "Ga", "Ga", "As", "As", "As", "As", "Ga", "Ga", "Ga", "Ga", "As", "As", "Ga", "As", "Ga", "As", "Ga", "As", "Ga", "As", "Ga", "As", "Ga", "As", "Ga", "As", "Ga", "As", "Ga", "As", "Ga", "As", "Ga", "As", "Ga", "As", "Ga", "As", "Ga", "As", "As", "As", "Ga", "Ga", "Ga", "Ga", "As", "As", "As", "Au", "Au", "Ga", "Ga", "Au", "Au", "Au", "Au", "Au", "Au", "Au", "Au", "Au", "Au", "Au", "Au", "Au", "Au", "Au", "Au", "Au", "Au", "Au", "Au"], "cartesian_positions_angstrom": [[2.01, 4.26, -17.952], [-1.997, 4.257, -17.941], [2.019, 7.14, -17.892], [-1.995, 7.136, -17.909], [0.002, 5.722, -16.499], [0.009, 11.392, -16.5], [0.022, 2.821, -16.28], [-0.011, 8.489, -16.285], [-2.001, 4.334, -14.999], [2.008, 4.366, -15.002], [1.998, 7.253, -14.401], [-2.016, 7.264, -14.401], [-0.022, 5.733, -13.856], [0.012, 11.394, -13.857], [2.006, 8.502, -12.209], [-2.003, 8.472, -12.191], [0.01, 4.239, -11.935], [-0.009, 9.912, -11.928], [2.006, 7.119, -10.085], [-2.004, 7.107, -10.072], [0.006, 5.698, -9.974], [-0.003, 11.368, -9.968], [2.006, 8.501, -8.049], [-2.005, 8.5, -8.045], [-0.0, 9.924, -8.0], [0.002, 4.254, -8.004], [0.0, 0.0, -6.015], [-2.005, 7.088, -6.015], [0.0, 5.671, -6.015], [2.005, 7.088, -6.015], [2.005, 2.835, -4.01], [0.0, 9.924, -4.01], [-2.005, 2.835, -4.01], [0.0, 4.253, -4.01], [-4.01, 5.671, -2.005], [-2.005, 7.088, -2.005], [0.0, 5.671, -2.005], [2.005, 7.088, -2.005], [2.005, 2.835, 0.0], [0.0, 9.924, 0.0], [-2.005, 2.835, 0.0], [0.0, 4.253, 0.0], [0.0, 0.0, 2.005], [-2.005, 7.088, 2.005], [0.0, 5.671, 2.005], [2.005, 7.088, 2.005], [-2.005, 8.506, 4.01], [0.0, 9.924, 4.01], [-2.005, 2.835, 4.01], [0.0, 4.253, 4.01], [0.0, 0.0, 6.015], [-2.005, 7.088, 6.015], [0.0, 5.671, 6.015], [2.005, 7.088, 6.015], [-0.016, 4.234, 7.99], [0.002, 9.919, 8.021], [1.994, 8.503, 8.012], [-2.006, 8.5, 8.038], [-0.063, 5.676, 9.952], [-0.005, 11.3, 10.074], [1.986, 7.018, 9.962], [-2.023, 7.14, 10.096], [0.021, 4.334, 12.026], [2.13, 8.16, 12.13], [0.102, 10.194, 12.282], [-1.897, 8.608, 12.145], [0.691, 6.33, 13.327], [-1.637, 4.411, 14.191], [-1.482, 7.295, 14.288], [2.57, 4.429, 14.567], [2.694, 7.235, 14.669], [0.436, 5.802, 15.949], [0.598, 3.01, 15.996], [-3.321, 5.813, 15.951], [0.615, 8.671, 16.03], [-1.394, 7.257, 17.556], [2.566, 4.419, 17.534], [2.624, 7.231, 17.586], [-1.418, 4.403, 17.559], [0.596, 2.982, 19.086], [0.592, 5.834, 19.091], [0.584, 8.674, 19.057], [-3.421, 5.824, 19.081], [-1.418, 4.417, 20.632], [-1.415, 7.262, 20.624], [2.598, 4.418, 20.629], [2.59, 7.264, 20.628]]}}, {"contact_face": "(100)", "contact_strains_percent": [3.1, -2.8], "area_angstrom2": 68.2, "formula": "As39Au55Ga41", "electron_barrier_eV": 0.81, "hole_barrier_eV": 0.42, "interface_energy_J_per_m2": 0.68, "k_mesh": [6, 2, 1], "largest_force_eV_per_angstrom": 0.053, "relaxation_settled": true, "thickest_mixed_layer_angstrom": 0.0, "contact_atoms": 55, "contact_atoms_over_3.6_angstrom_from_the_semiconductors": 38, "structure_from_the_learned_potential": {"lattice_angstrom": [[0.0, 5.671, 0.0], [-12.029, 0.0, 0.0], [4.936, 2.753, 41.433]], "species": ["Au", "Au", "Au", "Au", "Au", "Au", "Au", "Au", "Au", "Au", "Au", "Au", "Au", "Au", "Au", "Ga", "Ga", "Ga", "Ga", "As", "As", "As", "As", "As", "As", "Ga", "Ga", "Ga", "Ga", "Ga", "Ga", "As", "As", "As", "Ga", "As", "Ga", "As", "Ga", "As", "Ga", "As", "Ga", "As", "Ga", "As", "Ga", "As", "Ga", "As", "Ga", "As", "Ga", "As", "Ga", "As", "Ga", "As", "Ga", "As", "Ga", "As", "Ga", "As", "Ga", "As", "Ga", "As", "Ga", "As", "Ga", "As", "Ga", "As", "Ga", "As", "As", "As", "As", "Ga", "Ga", "Ga", "Ga", "Ga", "Ga", "As", "As", "As", "As", "As", "As", "Ga", "Ga", "Ga", "Ga", "Au", "Au", "Au", "Au", "Au", "Au", "Au", "Au", "Au", "Au", "Au", "Au", "Au", "Au", "Au", "Au", "Au", "Au", "Au", "Au", "Au", "Au", "Au", "Au", "Au", "Au", "Au", "Au", "Au", "Au", "Au", "Au", "Au", "Au", "Au", "Au", "Au", "Au", "Au", "Au"], "cartesian_positions_angstrom": [[-8.884, 0.44, -16.615], [-8.822, 3.224, -16.597], [-2.984, 0.537, -16.55], [-5.907, 3.459, -16.532], [-0.031, 3.256, -16.407], [-5.933, 0.582, -16.495], [-2.951, 3.405, -16.39], [-0.039, 0.43, -16.323], [-10.266, 4.532, -14.671], [-1.856, 1.777, -14.326], [-10.073, 1.735, -14.338], [-4.433, 5.142, -14.374], [-7.303, 2.173, -14.325], [-7.433, 5.089, -14.362], [-4.576, 2.228, -14.303], [-0.024, 0.366, -13.582], [-2.031, 2.832, -12.072], [-10.001, 2.844, -12.082], [-6.001, 2.786, -12.036], [-4.019, 4.269, -12.074], [-7.985, 4.26, -12.052], [-0.015, 4.262, -11.921], [-6.006, 1.384, -10.041], [-10.023, 1.427, -10.051], [-2.005, 1.426, -10.042], [-4.003, 5.664, -10.037], [-8.015, 5.678, -10.036], [-0.002, 5.696, -9.945], [-6.012, 2.83, -8.042], [-2.015, 2.834, -8.028], [-10.012, 2.834, -8.031], [-8.017, 4.255, -8.028], [-4.009, 4.253, -8.024], [0.002, 4.24, -7.988], [0.0, 0.0, -6.015], [-2.005, 1.418, -6.015], [-8.019, 0.0, -6.015], [-10.024, 1.418, -6.015], [-4.01, 0.0, -6.015], [-6.015, 1.418, -6.015], [-10.024, 2.835, -4.01], [0.0, 4.253, -4.01], [-6.015, 2.835, -4.01], [-8.019, 4.253, -4.01], [-2.005, 2.835, -4.01], [-4.01, 4.253, -4.01], [-8.019, 0.0, -2.005], [-10.024, 1.418, -2.005], [-4.01, 0.0, -2.005], [-6.015, 1.418, -2.005], [0.0, 0.0, -2.005], [-2.005, 1.418, -2.005], [-6.015, 2.835, 0.0], [-8.019, 4.253, 0.0], [-2.005, 2.835, 0.0], [-4.01, 4.253, 0.0], [-10.024, 2.835, 0.0], [-12.029, 4.253, 0.0], [-4.01, 0.0, 2.005], [-6.015, 1.418, 2.005], [0.0, 0.0, 2.005], [-2.005, 1.418, 2.005], [-8.019, 0.0, 2.005], [-10.024, 1.418, 2.005], [-2.005, 2.835, 4.01], [-4.01, 4.253, 4.01], [-10.024, 2.835, 4.01], [-12.029, 4.253, 4.01], [-6.015, 2.835, 4.01], [-8.019, 4.253, 4.01], [0.0, 0.0, 6.015], [-2.005, 1.418, 6.015], [-8.019, 0.0, 6.015], [-10.024, 1.418, 6.015], [-4.01, 0.0, 6.015], [-6.015, 1.418, 6.015], [-4.012, 4.232, 7.976], [-8.025, 4.251, 8.025], [-12.029, 4.251, 8.025], [-6.032, 2.832, 8.032], [-1.992, 2.831, 8.033], [-10.027, 2.825, 8.048], [-4.012, 5.708, 9.91], [-8.025, 5.663, 10.036], [-12.03, 5.661, 10.038], [-6.024, 1.422, 10.052], [-2.001, 1.423, 10.055], [-10.028, 1.379, 10.054], [-4.015, 4.266, 11.876], [-8.06, 4.253, 12.063], [-11.999, 4.256, 12.067], [-10.031, 2.755, 12.07], [-6.049, 2.844, 12.082], [-1.982, 2.847, 12.087], [-4.012, 0.448, 13.473], [-8.556, 5.111, 14.372], [-11.501, 5.111, 14.378], [-8.669, 2.198, 14.356], [-5.921, 1.763, 14.362], [-11.39, 2.199, 14.361], [-2.112, 1.773, 14.369], [-5.713, 4.562, 14.71], [-2.313, 4.572, 14.723], [-10.013, 0.525, 16.54], [-4.027, 0.414, 16.531], [-4.022, 3.204, 16.557], [-10.013, 3.403, 16.604], [-7.127, 3.198, 16.643], [-0.884, 3.214, 16.644], [-7.091, 0.41, 16.669], [-0.922, 0.427, 16.668], [-5.512, 1.782, 18.658], [-2.541, 1.798, 18.628], [-11.471, 1.845, 18.705], [-8.536, 1.824, 18.728], [-5.528, 4.614, 18.688], [-2.524, 4.633, 18.659], [-11.491, 4.682, 18.717], [-8.518, 4.661, 18.74], [-4.038, 0.355, 20.753], [-1.01, 0.408, 20.71], [-9.998, 0.414, 20.812], [-7.011, 0.364, 20.809], [-4.036, 3.19, 20.75], [-1.014, 3.231, 20.714], [-9.999, 3.252, 20.819], [-7.01, 3.194, 20.808], [-2.471, 4.632, 22.781], [-11.558, 4.704, 22.82], [-8.51, 4.645, 22.923], [-5.549, 4.587, 22.893], [-2.495, 1.798, 22.77], [-11.526, 1.857, 22.827], [-8.515, 1.805, 22.918], [-5.548, 1.754, 22.89]]}, "structure_relaxed_in_r2scan": {"lattice_angstrom": [[0.0, 5.671, 0.0], [-12.029, 0.0, 0.0], [4.994, 2.755, 41.246]], "species": ["Au", "Au", "Au", "Au", "Au", "Au", "Au", "Au", "Au", "Au", "Au", "Au", "Au", "Au", "Au", "Ga", "Ga", "Ga", "Ga", "As", "As", "As", "As", "As", "As", "Ga", "Ga", "Ga", "Ga", "Ga", "Ga", "As", "As", "As", "Ga", "As", "Ga", "As", "Ga", "As", "Ga", "As", "Ga", "As", "Ga", "As", "Ga", "As", "Ga", "As", "Ga", "As", "Ga", "As", "Ga", "As", "Ga", "As", "Ga", "As", "Ga", "As", "Ga", "As", "Ga", "As", "Ga", "As", "Ga", "As", "Ga", "As", "Ga", "As", "Ga", "As", "As", "As", "As", "Ga", "Ga", "Ga", "Ga", "Ga", "Ga", "As", "As", "As", "As", "As", "As", "Ga", "Ga", "Ga", "Ga", "Au", "Au", "Au", "Au", "Au", "Au", "Au", "Au", "Au", "Au", "Au", "Au", "Au", "Au", "Au", "Au", "Au", "Au", "Au", "Au", "Au", "Au", "Au", "Au", "Au", "Au", "Au", "Au", "Au", "Au", "Au", "Au", "Au", "Au", "Au", "Au", "Au", "Au", "Au", "Au"], "cartesian_positions_angstrom": [[-8.873, 0.433, -16.574], [-8.848, 3.235, -16.56], [-3.018, 0.527, -16.513], [-5.929, 3.448, -16.462], [-0.058, 3.266, -16.342], [-5.95, 0.578, -16.443], [-2.983, 3.399, -16.383], [-0.045, 0.423, -16.31], [-10.267, 4.558, -14.607], [-1.834, 1.814, -14.357], [-10.11, 1.758, -14.393], [-4.417, 5.094, -14.344], [-7.322, 2.149, -14.303], [-7.43, 5.071, -14.305], [-4.569, 2.174, -14.295], [-0.028, 0.412, -13.547], [-2.014, 2.818, -12.086], [-10.001, 2.849, -12.126], [-5.977, 2.756, -12.081], [-4.007, 4.244, -12.053], [-7.961, 4.221, -12.016], [-0.014, 4.28, -11.913], [-5.997, 1.388, -10.052], [-10.014, 1.443, -10.062], [-2.0, 1.436, -10.036], [-3.993, 5.667, -10.035], [-8.012, 5.688, -10.037], [0.01, 5.709, -9.937], [-6.009, 2.831, -8.044], [-2.012, 2.841, -8.022], [-10.006, 2.838, -8.031], [-8.012, 4.258, -8.031], [-4.007, 4.253, -8.026], [0.007, 4.241, -7.99], [0.0, 0.0, -6.015], [-2.005, 1.418, -6.015], [-8.019, 0.0, -6.015], [-10.024, 1.418, -6.015], [-4.01, 0.0, -6.015], [-6.015, 1.418, -6.015], [-10.024, 2.835, -4.01], [0.0, 4.253, -4.01], [-6.015, 2.835, -4.01], [-8.019, 4.253, -4.01], [-2.005, 2.835, -4.01], [-4.01, 4.253, -4.01], [-8.019, 0.0, -2.005], [-10.024, 1.418, -2.005], [-4.01, 0.0, -2.005], [-6.015, 1.418, -2.005], [0.0, 0.0, -2.005], [-2.005, 1.418, -2.005], [-6.015, 2.835, 0.0], [-8.019, 4.253, 0.0], [-2.005, 2.835, 0.0], [-4.01, 4.253, 0.0], [-10.024, 2.835, 0.0], [-12.029, 4.253, 0.0], [-4.01, 0.0, 2.005], [-6.015, 1.418, 2.005], [0.0, 0.0, 2.005], [-2.005, 1.418, 2.005], [-8.019, 0.0, 2.005], [-10.024, 1.418, 2.005], [-2.005, 2.835, 4.01], [-4.01, 4.253, 4.01], [-10.024, 2.835, 4.01], [-12.029, 4.253, 4.01], [-6.015, 2.835, 4.01], [-8.019, 4.253, 4.01], [0.0, 0.0, 6.015], [-2.005, 1.418, 6.015], [-8.019, 0.0, 6.015], [-10.024, 1.418, 6.015], [-4.01, 0.0, 6.015], [-6.015, 1.418, 6.015], [-4.016, 4.232, 7.981], [-8.031, 4.255, 8.035], [-12.03, 4.254, 8.037], [-6.039, 2.835, 8.038], [-1.991, 2.835, 8.036], [-10.031, 2.823, 8.056], [-4.021, 5.728, 9.903], [-8.03, 5.666, 10.054], [-12.045, 5.661, 10.058], [-6.034, 1.443, 10.076], [-2.007, 1.44, 10.069], [-10.038, 1.38, 10.078], [-4.028, 4.294, 11.871], [-8.081, 4.228, 12.064], [-12.016, 4.222, 12.078], [-10.043, 2.735, 12.128], [-6.041, 2.852, 12.153], [-2.025, 2.837, 12.149], [-4.011, 0.482, 13.465], [-8.569, 5.09, 14.365], [-11.514, 5.079, 14.376], [-8.667, 2.175, 14.378], [-5.891, 1.78, 14.446], [-11.402, 2.165, 14.388], [-2.152, 1.78, 14.453], [-5.711, 4.577, 14.689], [-2.317, 4.576, 14.701], [-10.024, 0.525, 16.537], [-4.028, 0.398, 16.551], [-4.022, 3.2, 16.557], [-10.017, 3.399, 16.583], [-7.119, 3.204, 16.645], [-0.895, 3.209, 16.653], [-7.101, 0.4, 16.659], [-0.92, 0.413, 16.676], [-5.514, 1.784, 18.635], [-2.555, 1.798, 18.619], [-11.444, 1.845, 18.683], [-8.535, 1.826, 18.692], [-5.522, 4.615, 18.659], [-2.543, 4.634, 18.629], [-11.473, 4.679, 18.681], [-8.508, 4.66, 18.709], [-4.039, 0.357, 20.696], [-0.986, 0.408, 20.639], [-9.979, 0.416, 20.75], [-7.0, 0.375, 20.746], [-4.035, 3.197, 20.697], [-0.999, 3.233, 20.638], [-9.988, 3.262, 20.755], [-6.999, 3.197, 20.746], [-2.435, 4.633, 22.678], [-11.542, 4.704, 22.716], [-8.485, 4.656, 22.817], [-5.538, 4.596, 22.803], [-2.459, 1.793, 22.668], [-11.518, 1.858, 22.719], [-8.488, 1.817, 22.819], [-5.521, 1.761, 22.8]]}}, {"contact_face": "(110)", "contact_strains_percent": [-2.8, -2.8], "area_angstrom2": 68.2, "formula": "As41Au54Ga44", "electron_barrier_eV": 0.81, "hole_barrier_eV": 0.41, "interface_energy_J_per_m2": 0.71, "k_mesh": [4, 4, 1], "largest_force_eV_per_angstrom": 0.058, "relaxation_settled": true, "thickest_mixed_layer_angstrom": 0.0, "contact_atoms": 54, "contact_atoms_over_3.6_angstrom_from_the_semiconductors": 37, "structure_from_the_learned_potential": {"lattice_angstrom": [[4.01, 5.671, 0.0], [-8.019, 5.671, 0.0], [1.667, 2.769, 42.724]], "species": ["Au", "Au", "Au", "Au", "Au", "Au", "Au", "Au", "Au", "Au", "Au", "Au", "Au", "Au", "Au", "Au", "Au", "Au", "Ga", "Ga", "Ga", "As", "As", "Ga", "As", "As", "As", "As", "Ga", "Ga", "Ga", "Ga", "Ga", "Ga", "As", "As", "As", "Ga", "As", "Ga", "As", "Ga", "As", "Ga", "As", "Ga", "As", "Ga", "As", "Ga", "As", "Ga", "As", "Ga", "As", "Ga", "As", "Ga", "As", "Ga", "As", "Ga", "As", "Ga", "As", "Ga", "As", "Ga", "As", "Ga", "As", "Ga", "As", "Ga", "As", "Ga", "As", "Ga", "As", "As", "As", "As", "Ga", "Ga", "Ga", "Ga", "Ga", "As", "Ga", "As", "As", "As", "Ga", "As", "Ga", "As", "Ga", "Ga", "As", "As", "Ga", "Ga", "Ga", "Au", "Au", "Au", "Au", "Au", "Au", "Au", "Au", "Au", "Au", "Au", "Au", "Au", "Au", "Au", "Au", "Au", "Au", "Au", "Au", "Au", "Au", "Au", "Au", "Au", "Au", "Au", "Au", "Au", "Au", "Au", "Au", "Au", "Au", "Au", "Au"], "cartesian_positions_angstrom": [[0.024, 3.035, -17.521], [-5.3, 9.629, -17.498], [-2.618, 10.576, -17.436], [-3.968, 5.882, -17.371], [1.338, 7.853, -17.411], [-1.339, 6.89, -17.356], [0.689, 5.394, -16.035], [3.404, 6.32, -16.039], [-5.945, 7.27, -15.887], [-3.383, 8.331, -15.827], [-0.689, 9.274, -15.812], [-2.016, 4.549, -15.74], [0.061, 2.998, -14.515], [1.442, 7.75, -14.379], [2.723, 4.184, -14.324], [-1.59, 7.065, -14.215], [-4.189, 5.927, -14.145], [-7.071, 6.136, -13.553], [0.368, 5.659, -13.511], [-6.087, 8.238, -12.254], [-1.883, 8.439, -12.136], [-4.045, 4.419, -12.14], [-3.922, 9.85, -12.126], [-2.09, 2.951, -12.072], [0.041, 4.131, -11.708], [1.992, 7.107, -10.088], [-2.006, 7.11, -10.044], [-6.007, 7.052, -10.06], [-4.038, 11.32, -10.083], [-4.002, 5.664, -10.032], [-0.011, 5.729, -9.867], [-6.004, 8.49, -8.047], [-2.003, 2.822, -8.037], [-2.007, 8.517, -8.032], [-4.018, 9.93, -8.038], [-4.0, 4.25, -8.022], [0.007, 4.227, -7.959], [-4.01, 5.671, -6.015], [-2.005, 7.088, -6.015], [0.0, 0.0, -6.015], [-6.015, 7.088, -6.015], [0.0, 5.671, -6.015], [-2.005, 1.418, -6.015], [-2.005, 8.506, -4.01], [-4.01, 4.253, -4.01], [2.005, 2.835, -4.01], [-4.01, 9.924, -4.01], [-2.005, 2.835, -4.01], [0.0, 4.253, -4.01], [-4.01, 5.671, -2.005], [-2.005, 7.088, -2.005], [0.0, 0.0, -2.005], [-6.015, 7.088, -2.005], [0.0, 5.671, -2.005], [-2.005, 1.418, -2.005], [-2.005, 8.506, 0.0], [-4.01, 4.253, 0.0], [2.005, 2.835, 0.0], [-4.01, 9.924, 0.0], [-2.005, 2.835, 0.0], [0.0, 4.253, 0.0], [-4.01, 5.671, 2.005], [-2.005, 7.088, 2.005], [0.0, 0.0, 2.005], [-6.015, 7.088, 2.005], [0.0, 5.671, 2.005], [-2.005, 1.418, 2.005], [-2.005, 8.506, 4.01], [-4.01, 4.253, 4.01], [2.005, 2.835, 4.01], [-4.01, 9.924, 4.01], [-2.005, 2.835, 4.01], [0.0, 4.253, 4.01], [-4.01, 5.671, 6.015], [-2.005, 7.088, 6.015], [0.0, 0.0, 6.015], [-6.015, 7.088, 6.015], [0.0, 5.671, 6.015], [-2.005, 1.418, 6.015], [-4.008, 4.24, 8.0], [0.004, 4.254, 8.016], [-4.022, 9.935, 8.054], [-2.015, 8.518, 8.0], [-6.018, 8.506, 8.012], [-2.0, 2.828, 8.049], [-4.008, 5.672, 9.985], [0.012, 5.69, 10.007], [-2.01, 7.082, 9.974], [-4.033, 11.353, 10.091], [-6.025, 7.07, 9.999], [2.008, 7.114, 10.114], [-4.022, 4.241, 11.959], [-2.035, 8.523, 11.936], [0.016, 4.253, 11.996], [-6.022, 8.457, 12.008], [-4.051, 9.904, 12.111], [-2.024, 2.844, 12.166], [-0.073, 5.702, 13.947], [-6.032, 6.873, 13.915], [-2.022, 7.187, 13.969], [-3.934, 5.557, 14.02], [-4.051, 10.427, 14.567], [-1.971, 2.409, 14.664], [1.704, 5.706, 15.707], [-5.109, 8.292, 15.736], [0.265, 1.359, 15.791], [-2.312, 8.844, 15.851], [-3.655, 3.968, 15.946], [-0.943, 4.633, 16.061], [-5.644, 5.455, 17.401], [-0.339, 7.196, 17.416], [-3.002, 6.358, 17.448], [-1.679, 2.377, 17.558], [-4.292, 10.196, 17.539], [1.042, 3.478, 17.633], [-3.652, 3.925, 18.992], [-4.959, 7.72, 19.009], [-2.293, 8.672, 18.982], [-0.999, 4.889, 19.064], [0.388, 1.101, 19.092], [1.691, 5.814, 19.12], [1.036, 3.459, 20.657], [-2.979, 6.3, 20.583], [-1.647, 2.533, 20.628], [-4.296, 10.057, 20.621], [-5.638, 5.336, 20.58], [-0.309, 7.261, 20.602], [0.364, 1.082, 22.172], [-3.645, 3.949, 22.157], [1.696, 5.843, 22.188], [-4.973, 7.684, 22.15], [-2.301, 8.649, 22.148], [-0.98, 4.912, 22.18], [-4.293, 10.031, 23.71], [-0.32, 7.292, 23.751], [1.029, 3.45, 23.69], [-5.637, 5.318, 23.712], [-2.977, 6.303, 23.723], [-1.661, 2.557, 23.736]]}, "structure_relaxed_in_r2scan": {"lattice_angstrom": [[4.01, 5.671, 0.0], [-8.019, 5.671, 0.0], [1.677, 2.779, 42.625]], "species": ["Au", "Au", "Au", "Au", "Au", "Au", "Au", "Au", "Au", "Au", "Au", "Au", "Au", "Au", "Au", "Au", "Au", "Au", "Ga", "Ga", "Ga", "As", "As", "Ga", "As", "As", "As", "As", "Ga", "Ga", "Ga", "Ga", "Ga", "Ga", "As", "As", "As", "Ga", "As", "Ga", "As", "Ga", "As", "Ga", "As", "Ga", "As", "Ga", "As", "Ga", "As", "Ga", "As", "Ga", "As", "Ga", "As", "Ga", "As", "Ga", "As", "Ga", "As", "Ga", "As", "Ga", "As", "Ga", "As", "Ga", "As", "Ga", "As", "Ga", "As", "Ga", "As", "Ga", "As", "As", "As", "As", "Ga", "Ga", "Ga", "Ga", "Ga", "As", "Ga", "As", "As", "As", "Ga", "As", "Ga", "As", "Ga", "Ga", "As", "As", "Ga", "Ga", "Ga", "Au", "Au", "Au", "Au", "Au", "Au", "Au", "Au", "Au", "Au", "Au", "Au", "Au", "Au", "Au", "Au", "Au", "Au", "Au", "Au", "Au", "Au", "Au", "Au", "Au", "Au", "Au", "Au", "Au", "Au", "Au", "Au", "Au", "Au", "Au", "Au"], "cartesian_positions_angstrom": [[0.02, 3.007, -17.508], [-5.308, 9.617, -17.505], [-2.615, 10.564, -17.426], [-3.959, 5.872, -17.334], [1.343, 7.838, -17.386], [-1.324, 6.89, -17.331], [0.699, 5.369, -16.047], [3.418, 6.257, -16.019], [-5.937, 7.262, -15.898], [-3.38, 8.338, -15.836], [-0.692, 9.272, -15.794], [-2.021, 4.534, -15.727], [0.067, 2.991, -14.548], [1.476, 7.709, -14.39], [2.691, 4.101, -14.309], [-1.613, 7.058, -14.214], [-4.217, 5.914, -14.134], [-7.08, 6.194, -13.509], [0.329, 5.664, -13.522], [-6.09, 8.256, -12.209], [-1.889, 8.443, -12.155], [-4.059, 4.426, -12.126], [-3.924, 9.868, -12.133], [-2.103, 2.944, -12.109], [0.027, 4.139, -11.711], [1.996, 7.124, -10.085], [-2.003, 7.114, -10.042], [-6.01, 7.047, -10.029], [-4.046, 11.317, -10.085], [-3.993, 5.669, -10.027], [-0.001, 5.738, -9.859], [-6.003, 8.499, -8.036], [-2.0, 2.823, -8.036], [-2.006, 8.515, -8.032], [-4.013, 9.934, -8.039], [-3.998, 4.251, -8.024], [0.009, 4.234, -7.961], [-4.01, 5.671, -6.015], [-2.005, 7.088, -6.015], [0.0, 0.0, -6.015], [-6.015, 7.088, -6.015], [0.0, 5.671, -6.015], [-2.005, 1.418, -6.015], [-2.005, 8.506, -4.01], [-4.01, 4.253, -4.01], [2.005, 2.835, -4.01], [-4.01, 9.924, -4.01], [-2.005, 2.835, -4.01], [0.0, 4.253, -4.01], [-4.01, 5.671, -2.005], [-2.005, 7.088, -2.005], [0.0, 0.0, -2.005], [-6.015, 7.088, -2.005], [0.0, 5.671, -2.005], [-2.005, 1.418, -2.005], [-2.005, 8.506, 0.0], [-4.01, 4.253, 0.0], [2.005, 2.835, 0.0], [-4.01, 9.924, 0.0], [-2.005, 2.835, 0.0], [0.0, 4.253, 0.0], [-4.01, 5.671, 2.005], [-2.005, 7.088, 2.005], [0.0, 0.0, 2.005], [-6.015, 7.088, 2.005], [0.0, 5.671, 2.005], [-2.005, 1.418, 2.005], [-2.005, 8.506, 4.01], [-4.01, 4.253, 4.01], [2.005, 2.835, 4.01], [-4.01, 9.924, 4.01], [-2.005, 2.835, 4.01], [0.0, 4.253, 4.01], [-4.01, 5.671, 6.015], [-2.005, 7.088, 6.015], [0.0, 0.0, 6.015], [-6.015, 7.088, 6.015], [0.0, 5.671, 6.015], [-2.005, 1.418, 6.015], [-4.012, 4.249, 8.005], [0.001, 4.26, 8.018], [-4.022, 9.938, 8.054], [-2.017, 8.518, 8.003], [-6.021, 8.506, 8.017], [-2.003, 2.831, 8.046], [-4.018, 5.68, 9.989], [0.006, 5.694, 10.007], [-2.013, 7.089, 9.982], [-4.036, 11.356, 10.086], [-6.03, 7.084, 10.012], [2.004, 7.118, 10.097], [-4.023, 4.239, 11.948], [-2.05, 8.535, 11.945], [0.008, 4.264, 12.001], [-6.034, 8.463, 12.035], [-4.066, 9.92, 12.108], [-2.027, 2.836, 12.158], [-0.093, 5.686, 13.976], [-6.044, 6.871, 13.942], [-2.033, 7.196, 13.971], [-3.94, 5.563, 14.023], [-4.07, 10.425, 14.584], [-1.955, 2.391, 14.647], [1.693, 5.715, 15.725], [-5.085, 8.276, 15.767], [0.221, 1.362, 15.804], [-2.301, 8.873, 15.844], [-3.619, 3.946, 15.939], [-0.912, 4.564, 16.074], [-5.633, 5.464, 17.389], [-0.327, 7.164, 17.39], [-2.996, 6.36, 17.401], [-1.657, 2.375, 17.636], [-4.276, 10.205, 17.553], [1.063, 3.44, 17.684], [-3.64, 3.914, 18.978], [-4.927, 7.692, 19.003], [-2.278, 8.67, 18.955], [-1.005, 4.899, 19.058], [0.398, 1.085, 19.131], [1.692, 5.793, 19.125], [1.039, 3.458, 20.67], [-2.971, 6.308, 20.567], [-1.653, 2.546, 20.63], [-4.285, 10.042, 20.61], [-5.621, 5.321, 20.557], [-0.312, 7.268, 20.575], [0.365, 1.075, 22.134], [-3.648, 3.964, 22.125], [1.696, 5.856, 22.152], [-4.972, 7.688, 22.111], [-2.285, 8.643, 22.126], [-0.974, 4.925, 22.143], [-4.284, 10.025, 23.651], [-0.313, 7.299, 23.722], [1.028, 3.455, 23.637], [-5.632, 5.32, 23.658], [-2.97, 6.307, 23.672], [-1.657, 2.564, 23.663]]}}, {"contact_face": "(111)", "contact_strains_percent": [5.9, -2.8], "area_angstrom2": 91.0, "formula": "As56Au69Ga59", "electron_barrier_eV": 0.79, "hole_barrier_eV": 0.44, "interface_energy_J_per_m2": 0.68, "k_mesh": [6, 2, 1], "largest_force_eV_per_angstrom": 0.068, "relaxation_settled": true, "thickest_mixed_layer_angstrom": 1.3, "contact_atoms": 69, "contact_atoms_over_3.6_angstrom_from_the_semiconductors": 38, "structure_from_the_learned_potential": {"lattice_angstrom": [[0.0, 5.671, 0.0], [-16.039, 0.0, 0.0], [-2.252, 2.804, 42.637]], "species": ["Au", "Au", "Au", "Au", "Au", "Au", "Au", "Au", "Au", "Au", "Au", "Au", "Ga", "Au", "Au", "Au", "Au", "Au", "Au", "Au", "Au", "Au", "Au", "Au", "Ga", "Ga", "Ga", "As", "As", "As", "As", "Ga", "As", "As", "As", "Ga", "As", "Ga", "Ga", "Ga", "Ga", "Ga", "Ga", "Ga", "As", "As", "As", "As", "Ga", "As", "Ga", "As", "Ga", "As", "Ga", "As", "Ga", "As", "Ga", "As", "Ga", "As", "Ga", "As", "Ga", "As", "Ga", "As", "Ga", "As", "Ga", "As", "Ga", "As", "Ga", "As", "Ga", "As", "Ga", "As", "Ga", "As", "Ga", "As", "Ga", "As", "Ga", "As", "Ga", "As", "Ga", "As", "Ga", "As", "Ga", "As", "Ga", "As", "Ga", "As", "Ga", "As", "Ga", "As", "As", "As", "As", "As", "Ga", "Ga", "Ga", "Ga", "Ga", "Ga", "Ga", "Ga", "As", "As", "As", "As", "Ga", "Ga", "As", "As", "As", "As", "Ga", "Ga", "As", "Ga", "Ga", "Ga", "As", "As", "As", "Ga", "Au", "Au", "Au", "Au", "Au", "Au", "Au", "Au", "Au", "Au", "Ga", "Ga", "Au", "Au", "Au", "Au", "Au", "Au", "Au", "Au", "Au", "Au", "Au", "Au", "Au", "Au", "Au", "Au", "Au", "Au", "Au", "Au", "Au", "Au", "Au", "Au", "Au", "Au", "Au", "Au", "Au", "Au", "Au", "Au", "Au", "Au", "Au", "Au"], "cartesian_positions_angstrom": [[-16.13, 3.427, -16.79], [-7.974, 4.582, -16.928], [-2.649, 1.748, -16.821], [-5.288, 3.175, -16.916], [-10.67, 3.307, -16.75], [-7.88, 1.693, -16.862], [-10.571, 0.454, -16.698], [-16.013, 0.582, -16.709], [-5.258, 0.356, -16.842], [-13.472, 4.7, -16.488], [-2.679, 4.628, -16.733], [-13.211, 1.857, -16.508], [-15.053, 2.35, -14.69], [-6.254, 4.547, -14.629], [-8.695, 3.109, -14.616], [-3.616, 2.958, -14.54], [-11.476, 4.761, -14.454], [-15.657, 4.856, -14.356], [-6.187, 1.714, -14.331], [-11.048, 1.89, -14.203], [-1.334, 1.406, -14.184], [-3.79, 5.788, -14.209], [-8.674, 0.293, -14.123], [-13.464, 0.854, -13.496], [-1.964, 2.768, -12.111], [-10.092, 2.916, -12.035], [-6.031, 2.928, -12.103], [-3.945, 4.31, -12.104], [-12.138, 4.345, -12.024], [-8.086, 4.386, -12.103], [-15.973, 4.149, -12.007], [-13.975, 2.732, -11.857], [-6.012, 1.451, -10.105], [-1.999, 1.401, -10.064], [-10.025, 1.455, -10.05], [-0.002, 5.647, -10.035], [-14.024, 1.358, -9.889], [-4.003, 5.692, -10.044], [-8.026, 5.725, -10.034], [-11.997, 5.693, -9.967], [-2.012, 2.819, -8.041], [-6.013, 2.831, -8.046], [-10.008, 2.838, -8.021], [-14.045, 2.862, -7.976], [-4.013, 4.254, -8.04], [-0.02, 4.247, -8.014], [-8.012, 4.268, -8.041], [-12.012, 4.239, -8.002], [-12.029, 0.0, -6.015], [-14.034, 1.418, -6.015], [-8.019, 0.0, -6.015], [-10.024, 1.418, -6.015], [-4.01, 0.0, -6.015], [-6.015, 1.418, -6.015], [0.0, 0.0, -6.015], [-2.005, 1.418, -6.015], [-10.024, 2.835, -4.01], [-12.029, 4.253, -4.01], [-6.015, 2.835, -4.01], [-8.019, 4.253, -4.01], [-2.005, 2.835, -4.01], [-4.01, 4.253, -4.01], [-14.034, 2.835, -4.01], [0.0, 4.253, -4.01], [-8.019, 0.0, -2.005], [-10.024, 1.418, -2.005], [-4.01, 0.0, -2.005], [-6.015, 1.418, -2.005], [0.0, 0.0, -2.005], [-2.005, 1.418, -2.005], [-12.029, 0.0, -2.005], [-14.034, 1.418, -2.005], [-6.015, 2.835, 0.0], [-8.019, 4.253, 0.0], [-2.005, 2.835, 0.0], [-4.01, 4.253, 0.0], [-14.034, 2.835, 0.0], [0.0, 4.253, 0.0], [-10.024, 2.835, 0.0], [-12.029, 4.253, 0.0], [-4.01, 0.0, 2.005], [-6.015, 1.418, 2.005], [0.0, 0.0, 2.005], [-2.005, 1.418, 2.005], [-12.029, 0.0, 2.005], [-14.034, 1.418, 2.005], [-8.019, 0.0, 2.005], [-10.024, 1.418, 2.005], [-2.005, 2.835, 4.01], [-4.01, 4.253, 4.01], [-14.034, 2.835, 4.01], [0.0, 4.253, 4.01], [-10.024, 2.835, 4.01], [-12.029, 4.253, 4.01], [-6.015, 2.835, 4.01], [-8.019, 4.253, 4.01], [0.0, 0.0, 6.015], [-2.005, 1.418, 6.015], [-12.029, 0.0, 6.015], [-14.034, 1.418, 6.015], [-8.019, 0.0, 6.015], [-10.024, 1.418, 6.015], [-4.01, 0.0, 6.015], [-6.015, 1.418, 6.015], [-12.038, 4.255, 8.026], [-0.007, 4.255, 8.03], [-8.019, 4.255, 8.021], [-4.002, 4.257, 8.032], [-10.029, 2.844, 8.0], [-14.042, 2.836, 8.02], [-6.011, 2.841, 8.016], [-2.005, 2.828, 8.032], [-12.046, 5.679, 10.04], [-8.016, 5.673, 10.033], [-0.012, 5.663, 10.055], [-4.007, 5.673, 10.049], [-10.032, 1.412, 9.978], [-14.05, 1.416, 10.027], [-6.012, 1.414, 10.016], [-2.005, 1.419, 10.054], [-10.042, 2.878, 11.925], [-14.048, 2.859, 12.01], [-12.052, 4.275, 12.062], [-8.01, 4.234, 12.032], [-16.045, 4.254, 12.078], [-4.005, 4.247, 12.06], [-5.99, 2.834, 12.011], [-2.007, 2.84, 12.07], [-10.033, 1.43, 13.856], [-0.032, 5.714, 14.058], [-12.044, 5.707, 14.073], [-8.043, 5.669, 14.012], [-5.994, 1.388, 14.02], [-14.064, 1.51, 14.072], [-2.071, 1.431, 14.106], [-3.961, 5.529, 14.156], [-10.113, 3.046, 15.718], [-3.392, 3.768, 16.013], [-14.189, 3.108, 16.111], [-6.054, 2.805, 16.106], [-0.791, 4.612, 16.249], [-5.342, 5.659, 16.401], [-1.27, 1.87, 16.443], [-11.894, 4.961, 16.472], [-8.132, 4.846, 16.375], [-14.518, 0.284, 16.602], [-11.993, 1.864, 16.938], [-8.266, 1.722, 16.841], [-4.545, 1.824, 18.582], [-9.997, 0.598, 18.498], [-10.027, 3.482, 18.532], [-15.544, 1.884, 18.762], [-2.046, 3.288, 18.724], [-2.038, 0.424, 18.751], [-12.932, 3.357, 18.836], [-7.147, 3.26, 18.714], [-15.509, 4.682, 18.879], [-4.542, 4.634, 18.795], [-7.094, 0.389, 18.801], [-12.875, 0.484, 18.978], [-0.338, 0.464, 21.247], [-0.335, 3.292, 21.218], [-2.983, 1.838, 21.147], [-5.592, 0.366, 21.143], [-2.937, 4.662, 21.166], [-5.62, 3.19, 21.111], [-8.449, 1.772, 20.943], [-11.06, 0.393, 21.139], [-8.429, 4.589, 20.946], [-11.096, 3.234, 21.108], [-13.788, 1.894, 21.261], [-13.753, 4.714, 21.298], [-1.255, 1.918, 23.571], [-1.265, 4.734, 23.599], [-3.944, 3.215, 23.512], [-6.646, 1.765, 23.375], [-3.951, 0.387, 23.502], [-6.652, 4.586, 23.396], [-9.288, 3.154, 23.373], [-12.008, 1.835, 23.501], [-9.272, 0.314, 23.363], [-11.99, 4.668, 23.56], [-14.676, 3.29, 23.683], [-14.705, 0.464, 23.675]]}, "structure_relaxed_in_r2scan": {"lattice_angstrom": [[0.0, 5.671, 0.0], [-16.039, 0.0, 0.0], [-2.266, 2.856, 42.491]], "species": ["Au", "Au", "Au", "Au", "Au", "Au", "Au", "Au", "Au", "Au", "Au", "Au", "Ga", "Au", "Au", "Au", "Au", "Au", "Au", "Au", "Au", "Au", "Au", "Au", "Ga", "Ga", "Ga", "As", "As", "As", "As", "Ga", "As", "As", "As", "Ga", "As", "Ga", "Ga", "Ga", "Ga", "Ga", "Ga", "Ga", "As", "As", "As", "As", "Ga", "As", "Ga", "As", "Ga", "As", "Ga", "As", "Ga", "As", "Ga", "As", "Ga", "As", "Ga", "As", "Ga", "As", "Ga", "As", "Ga", "As", "Ga", "As", "Ga", "As", "Ga", "As", "Ga", "As", "Ga", "As", "Ga", "As", "Ga", "As", "Ga", "As", "Ga", "As", "Ga", "As", "Ga", "As", "Ga", "As", "Ga", "As", "Ga", "As", "Ga", "As", "Ga", "As", "Ga", "As", "As", "As", "As", "As", "Ga", "Ga", "Ga", "Ga", "Ga", "Ga", "Ga", "Ga", "As", "As", "As", "As", "Ga", "Ga", "As", "As", "As", "As", "Ga", "Ga", "As", "Ga", "Ga", "Ga", "As", "As", "As", "Ga", "Au", "Au", "Au", "Au", "Au", "Au", "Au", "Au", "Au", "Au", "Ga", "Ga", "Au", "Au", "Au", "Au", "Au", "Au", "Au", "Au", "Au", "Au", "Au", "Au", "Au", "Au", "Au", "Au", "Au", "Au", "Au", "Au", "Au", "Au", "Au", "Au", "Au", "Au", "Au", "Au", "Au", "Au", "Au", "Au", "Au", "Au", "Au", "Au"], "cartesian_positions_angstrom": [[-16.128, 3.443, -16.732], [-7.959, 4.55, -16.931], [-2.637, 1.742, -16.81], [-5.298, 3.162, -16.921], [-10.658, 3.284, -16.71], [-7.835, 1.664, -16.854], [-10.522, 0.431, -16.675], [-15.974, 0.584, -16.659], [-5.237, 0.349, -16.841], [-13.478, 4.648, -16.448], [-2.686, 4.625, -16.688], [-13.143, 1.806, -16.435], [-15.064, 2.288, -14.691], [-6.242, 4.542, -14.654], [-8.656, 3.098, -14.6], [-3.664, 2.951, -14.551], [-11.453, 4.718, -14.445], [-15.686, 4.84, -14.306], [-6.188, 1.703, -14.344], [-10.995, 1.843, -14.195], [-1.372, 1.415, -14.184], [-3.814, 5.784, -14.148], [-8.648, 0.258, -14.072], [-13.43, 0.825, -13.502], [-1.965, 2.761, -12.115], [-10.115, 2.924, -12.048], [-6.041, 2.945, -12.124], [-3.94, 4.29, -12.072], [-12.156, 4.344, -12.006], [-8.098, 4.365, -12.054], [-15.987, 4.151, -11.954], [-13.992, 2.72, -11.912], [-6.014, 1.464, -10.108], [-1.996, 1.41, -10.054], [-10.044, 1.464, -10.052], [0.006, 5.657, -10.024], [-14.033, 1.382, -9.892], [-4.007, 5.71, -10.037], [-8.031, 5.748, -10.024], [-12.018, 5.7, -9.973], [-2.013, 2.83, -8.037], [-6.016, 2.837, -8.049], [-10.018, 2.849, -8.02], [-14.047, 2.869, -7.976], [-4.016, 4.26, -8.043], [-0.02, 4.254, -8.01], [-8.015, 4.275, -8.042], [-12.02, 4.248, -8.004], [-12.029, 0.0, -6.015], [-14.034, 1.418, -6.015], [-8.019, 0.0, -6.015], [-10.024, 1.418, -6.015], [-4.01, 0.0, -6.015], [-6.015, 1.418, -6.015], [0.0, 0.0, -6.015], [-2.005, 1.418, -6.015], [-10.024, 2.835, -4.01], [-12.029, 4.253, -4.01], [-6.015, 2.835, -4.01], [-8.019, 4.253, -4.01], [-2.005, 2.835, -4.01], [-4.01, 4.253, -4.01], [-14.034, 2.835, -4.01], [0.0, 4.253, -4.01], [-8.019, 0.0, -2.005], [-10.024, 1.418, -2.005], [-4.01, 0.0, -2.005], [-6.015, 1.418, -2.005], [0.0, 0.0, -2.005], [-2.005, 1.418, -2.005], [-12.029, 0.0, -2.005], [-14.034, 1.418, -2.005], [-6.015, 2.835, 0.0], [-8.019, 4.253, 0.0], [-2.005, 2.835, 0.0], [-4.01, 4.253, 0.0], [-14.034, 2.835, 0.0], [0.0, 4.253, 0.0], [-10.024, 2.835, 0.0], [-12.029, 4.253, 0.0], [-4.01, 0.0, 2.005], [-6.015, 1.418, 2.005], [0.0, 0.0, 2.005], [-2.005, 1.418, 2.005], [-12.029, 0.0, 2.005], [-14.034, 1.418, 2.005], [-8.019, 0.0, 2.005], [-10.024, 1.418, 2.005], [-2.005, 2.835, 4.01], [-4.01, 4.253, 4.01], [-14.034, 2.835, 4.01], [0.0, 4.253, 4.01], [-10.024, 2.835, 4.01], [-12.029, 4.253, 4.01], [-6.015, 2.835, 4.01], [-8.019, 4.253, 4.01], [0.0, 0.0, 6.015], [-2.005, 1.418, 6.015], [-12.029, 0.0, 6.015], [-14.034, 1.418, 6.015], [-8.019, 0.0, 6.015], [-10.024, 1.418, 6.015], [-4.01, 0.0, 6.015], [-6.015, 1.418, 6.015], [-12.037, 4.257, 8.029], [-0.006, 4.261, 8.036], [-8.017, 4.258, 8.025], [-4.006, 4.261, 8.036], [-10.026, 2.847, 7.998], [-14.043, 2.838, 8.024], [-6.01, 2.84, 8.02], [-2.006, 2.832, 8.037], [-12.043, 5.684, 10.043], [-8.013, 5.68, 10.042], [-0.014, 5.673, 10.062], [-4.004, 5.676, 10.06], [-10.03, 1.416, 9.972], [-14.047, 1.419, 10.033], [-6.008, 1.418, 10.021], [-2.007, 1.431, 10.067], [-10.039, 2.878, 11.924], [-14.037, 2.869, 12.016], [-12.045, 4.284, 12.064], [-8.012, 4.246, 12.041], [-16.042, 4.251, 12.077], [-4.012, 4.262, 12.077], [-5.995, 2.844, 12.016], [-2.015, 2.848, 12.09], [-10.034, 1.407, 13.826], [-0.004, 5.688, 14.08], [-12.025, 5.682, 14.114], [-8.048, 5.665, 14.056], [-6.002, 1.395, 14.009], [-14.046, 1.486, 14.057], [-2.04, 1.394, 14.079], [-3.975, 5.554, 14.187], [-10.103, 3.071, 15.652], [-3.378, 3.781, 16.029], [-14.168, 3.096, 16.076], [-6.04, 2.803, 16.091], [-0.75, 4.575, 16.256], [-5.353, 5.633, 16.443], [-1.355, 1.852, 16.438], [-11.879, 4.94, 16.542], [-8.149, 4.854, 16.444], [-14.497, 0.278, 16.599], [-11.969, 1.891, 16.959], [-8.274, 1.762, 16.879], [-4.537, 1.796, 18.614], [-9.993, 0.571, 18.523], [-10.014, 3.441, 18.523], [-15.557, 1.875, 18.751], [-2.025, 3.256, 18.754], [-2.032, 0.401, 18.738], [-12.966, 3.361, 18.856], [-7.084, 3.243, 18.722], [-15.532, 4.676, 18.872], [-4.497, 4.602, 18.831], [-7.054, 0.378, 18.81], [-12.911, 0.493, 18.975], [-0.325, 0.469, 21.213], [-0.324, 3.314, 21.212], [-2.95, 1.83, 21.128], [-5.545, 0.367, 21.115], [-2.887, 4.665, 21.16], [-5.595, 3.191, 21.096], [-8.497, 1.773, 20.858], [-11.093, 0.383, 21.125], [-8.483, 4.596, 20.845], [-11.129, 3.23, 21.097], [-13.817, 1.897, 21.228], [-13.76, 4.723, 21.282], [-1.245, 1.945, 23.496], [-1.255, 4.772, 23.556], [-3.925, 3.225, 23.446], [-6.648, 1.777, 23.286], [-3.953, 0.412, 23.448], [-6.652, 4.602, 23.297], [-9.268, 3.166, 23.261], [-12.036, 1.851, 23.431], [-9.259, 0.321, 23.257], [-11.986, 4.69, 23.502], [-14.684, 3.298, 23.63], [-14.726, 0.475, 23.616]]}}], "notes_on_the_results": {"notes": ["the chemical potentials given are in the middle of the range that the two crystals allow; the search could add or remove atoms at those, as if from a reservoir, and the interface energy includes what that gained; had the two crystals been their only source, with pure elements left over, the same cells would give about 0.8 J/m², or less if those elements reacted in turn", "the calculated gap is 0.2 to 0.4 eV narrower than the measured one"]}, "run_times": ["structure search with the learned potential PET-MAD, 4 runs (87 to 184 atoms): 303 to 690 s each on 16 vCPUs (AMD EPYC, Intel Xeon).", "r²SCAN relaxation in our DFT code, 3 runs (87 to 139 atoms): 115 to 259 s each on 16 vCPUs (AMD EPYC, Intel Xeon).", "r²SCAN single point in our DFT code (87 atoms): 413 s on 16 vCPUs (AMD EPYC).", "r²SCAN single point in our DFT code (135 atoms): 271 s on 16 vCPUs (AMD EPYC).", "r²SCAN single point in our DFT code, 2 runs (139 to 184 atoms): 275 to 423 s each on 60 vCPUs (AMD EPYC).", "r²SCAN relaxation in our DFT code (184 atoms): 285 s on 60 vCPUs (AMD EPYC)."]}